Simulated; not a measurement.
{"formula": "HfZr4Ru", "space_group": "C2/m", "property": "optical response and colour of a metal", "method": {"name": "r²SCAN", "program": "dft", "known_error": "In our tests on 21 metals, its reflectance near 633 nm missed the measured one by 4 percentage points in the median, but by 19 to 28 in copper, TiN and AuAl₂, and in an earlier test by 38 in VN."}, "notes": ["The spectrum is that of independent particles, without local fields or spin–orbit coupling. The free electrons' damping isn't calculated, but taken as 0.1 eV. The transitions between bands are smeared by 0.1 eV, and their lifetimes, which would smooth peaks and dips, are left out.", "A reflectance is a flat surface's at normal incidence, and the colour is that of its mirror reflection in daylight. They and ε are means over polarisations. The film is free-standing and has that mean ε, and the sunlight is AM1.5G. The sphere is far smaller than the wavelength, and a value for a range is a mean over photon energy.", "The lowest plasmon is taken as the first energy at which ε₁ rises through zero with an ε₂ under 2, or under 5 if that zero is sharp. The strongest peak of energy loss can lie far higher. Over 8 eV ε₁ often grazes zero, so the plasmon can be many eV wide, and another zero could have counted. Its energy hasn't been tested against measurement."], "values": {"unscreened_plasma_energy_of_free_electrons_eV": 3.02, "least_unscreened_plasma_energy_over_polarisations_eV": 2.79, "polarisation_of_plasmon_and_onset": "in the direction in which the crystal conducts best", "lowest_plasmon_eV": 16.75, "interband_onset_eV": null, "reflectance_percent": {"450 nm": 56, "550 nm": 55, "633 nm": 58, "650 nm": 58}, "permittivity_at_633_nm": {"ε1": 0.49, "ε2": 26}, "interband_ε2": {"0.5 eV": 94, "0.75 eV": 51, "1 eV": 36, "1.25 eV": 32, "1.5 eV": 31, "2 eV": 25, "3 eV": 19, "5 eV": 9.9}, "colour_CIELAB": {"L*": 79, "a*": 2, "b*": 0, "C*": 2}, "sunlight_absorbed_by_an_opaque_piece_percent": 40, "daylight_through_a_10_nm_film_percent": 19, "width_of_hyperbolic_range_eV": 0.0, "absorption_of_a_small_sphere_in_water_um2_per_um3": {"400 to 700 nm": 12, "700 to 1350 nm": 4.4}, "mean_interband_ε2_from_800_to_2500_nm": 44}, "structure": {"cell": {"a": 10.378, "b": 4.872, "c": 5.991, "beta": 124.19}, "sites": [["Hf", "2a", 0, 0, 0], ["Zr", "4i", 0.2937, 0, 0.6516], ["Zr", "4i", 0.3515, 0, 0.1905], ["Ru", "2c", 0, 0, 0.5]], "relaxed_in": "r²SCAN", "starting_structure": "a calculated one from the Alexandria database"}, "ground_state": {"method": "r²SCAN", "program": "dft", "energy_above_hull_meV_per_atom": 77, "magnetic_order": "none"}, "notes_on_the_results": {"notes": ["The free electrons' plasma energy is 3.02 eV (3.3 along b, 2.9 at 45° from a and 2.8 at 11° from c). The plasmon is given for light polarised in the direction in which the crystal conducts best. That polarisation's ε₁ first rises through zero at 1.35 eV, but with an ε₂ of 29 that is too damped to count as a plasmon. The lowest zero that is sharp, or has little loss, is the plasmon at 16.75 eV.", "For light polarised in the direction in which the crystal conducts best, the ε₂ of the transitions between bands is already over 1 at 0.3 eV, the lowest energy that is looked at, so no onset is given. A clear window, in which it stays under 1 just above the plasmon, is looked for only where the plasmon lies under 5 eV.", "At 633 nm, by axis, ε is −2.4 + 26i at 24° from c, 1.8 + 28i along b and 2.0 + 24i at 10° from a. Depending on the polarisation, the reflectance runs from 55 to 59%, a contrast of 4 points.", "The absorption of a small sphere of it in water has no strong, clear peak between 0.5 and 5 eV, but rises to 53 μm² per μm³ by 5 eV. The sphere's plasmon needs ε₁ near −3.5 and a small ε₂.", "From 1.74 eV to 3.54 eV, ε₁ is negative for one polarisation and positive for another, and that is the widest of several such stretches. But to count as hyperbolic it has to be larger in size than ε₂ in both, and no such range is 0.05 eV wide. Within that stretch it comes nearest at 2.64 eV, where ε is −3.9 + 22i along b and 3.6 + 20i at 14° from a."]}, "run_times": {"this_property": ["r²SCAN single point with independent-particle optics (6 atoms, 480 k-points, 240-point k-mesh for the optics, 113 bands, k·p interpolation between the k-points): 1.8 min on 4 vCPUs (AMD EPYC)."]}}